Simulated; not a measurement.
{"formula": "MgCdTe2", "space_group": "Cm", "property": "surface energy and band edges", "of": {"face": "(3 0 -1)", "terminations": ["MgCdTe2, with MgCdTe2 at 2.29 Å beneath it as cut", "MgCdTe2, with MgCdTe2 at 2.29 Å beneath it as cut"]}, "method": {"name": "r²SCAN+rVV10 on a slab, with HSE06 for the band edges that are marked so", "program": "dft", "known_error": "In our tests on ten faces, ionisation energies were on average 0.4 eV off in HSE06 and 0.8 in r²SCAN, and up to 1.1 and 1.7 too low (MgO), and seven faces' affinities 0.3 and 0.4 eV off on average, and up to 0.9 and 1.2; the surface energy is untested."}, "notes": ["The cut breaks 3.4 Cd–Te (2.82 to 2.83 Å) and 3.4 Mg–Te (2.78 to 2.79 Å) bonds per nm², for the two new faces together.", "The slab's two sides end in the same planes, but their atoms may lie differently, so its energy and stress are their means, and any pair of numbers has one for each.", "The slab is bare and stoichiometric. A learned potential (PET-OMat) chose its cut and starting positions, from which r²SCAN+rVV10 relaxed it, with its middle held. A reconstruction may have been missed.", "The remaining notes are on the crystal's structure and ground state.", "The gap in r²SCAN+rVV10 is typically 20 to 30% too narrow, by our tests.", "With spin–orbit coupling a gap in r²SCAN+rVV10 is usually too narrow, so it needn't be nearer the real one than the gap without."], "structure": {"cell": {"a": 15.197, "b": 4.586, "c": 7.92, "beta": 100.07}, "sites": [["Mg", "2a", 0, 0, 0], ["Mg", "2a", 0.2507, 0, 0.7508], ["Cd", "2a", 0.5011, 0, 0.5003], ["Cd", "2a", 0.7504, 0, 0.2471], ["Te", "2a", 0.065, 0, 0.6922], ["Te", "2a", 0.3123, 0, 0.4398], ["Te", "2a", 0.5613, 0, 0.1826], ["Te", "2a", 0.814, 0, 0.9322]], "relaxed_in": "r²SCAN+rVV10", "starting_structure": "a calculated one from the Alexandria database", "slab": {"atoms": 64, "thickness_A": 18.3, "surface_cell": {"a": 4.59, "b": 25.87, "gamma": 90.0}}}, "values": {"mean_surface_energy_J_per_m2": 0.42, "ionisation_energy_eV": [5.85, 5.81], "electron_affinity_eV": [3.8, 3.77], "ionisation_energy_hse06_eV": [6.07, 6.04], "electron_affinity_hse06_eV": [3.68, 3.65], "mean_tensile_surface_stress_averaged_over_directions_N_per_m": 0.3, "outer_atoms_move_out_from_slab_middle_A": [{"Te": 0.22, "Cd": -0.6, "Mg": -0.51}, {"Te": 0.22, "Cd": -0.59, "Mg": -0.51}]}, "ground_state": {"method": "r²SCAN+rVV10", "program": "dft", "energy_above_hull_meV_per_atom": 2, "magnetic_order": "none"}, "notes_on_the_results": {"notes": ["The values leave out spin–orbit coupling, which takes the crystal's gap from 2.05 to 1.80 eV, and can move both band edges."]}, "run_times": {"this_property": ["The learned potential PET-OMat, first guess at the structure, which DFT may not use (8 atoms): 11 s on 4 vCPUs (AMD EPYC).", "The learned potential PET-OMat, screening and relaxations of candidate slabs, 5 runs (at most 128 atoms): from 26 s (1 face) to 2.9 min (16 faces) on 16 vCPUs (Intel Xeon), summing to 5.5 min.", "r²SCAN+rVV10 relaxation in a fixed cell, 6 runs (cell with vacuum): from 39 s (40 atoms, 4 k-points, 4 steps) to 1.7 min (64 atoms, 6 k-points, 5 steps) on 16 vCPUs (AMD EPYC), summing to 7.0 min.", "r²SCAN+rVV10 single point, 25 runs: from 12 s (16 atoms, 36 k-points) to 3.1 min (48 atoms, 42 k-points, cell with vacuum) on 16 vCPUs (AMD EPYC), summing to 27 min.", "r²SCAN+rVV10 single point, 5 runs: from 15 s (8 atoms, 55 k-points) to 41 s (40 atoms, 2 k-points, cell with vacuum) on 4 vCPUs (AMD EPYC), summing to 1.9 min.", "r²SCAN+rVV10 single point with band energies, 3 runs (64 atoms, cell with vacuum): from 2.2 min (5 k-points, bands at 13 k-points) to 3.6 min (6 k-points, bands at 17 k-points) on 16 vCPUs (AMD EPYC), summing to 9.0 min.", "r²SCAN+rVV10 single point with band energies, 2 runs (8 atoms, 36 k-points, bands at 1 k-point): 11 s each on 4 vCPUs (AMD EPYC).", "HSE06 single point with band energies (8 atoms, 36 k-points, bands at 1 k-point): 15 s on 16 vCPUs (AMD EPYC).", "HSE06 single point, 3 runs (40 atoms, cell with vacuum): from 67 s (2 k-points) to 2.3 min (3 k-points) on 16 vCPUs (AMD EPYC), summing to 4.7 min.", "Together these used 14 vCPU-hours.", "These runs were for 8 cuts of its faces together."]}}